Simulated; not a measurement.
{"formula": "Y4Ir7Ga6", "space_group": "Im-3m", "property": "Mössbauer parameters", "of": {"nucleus": "193Ir"}, "method": {"name": "r²SCAN", "program": "dft", "known_error": "These runs use's own PAW data, which differ from the ground state's."}, "notes": ["Spin–orbit coupling is left out, which can move the gradients at and beside Ir. In our tests it moved some heavy elements' by next to nothing, and Bi's in Bi₂Se₃ by over half.", "The line was fitted to shifts from −2.26 to +0.26 mm/s, so one outside that range may be further off."], "values": {"sites": {"Ir1": {"isomer_shift_mm_per_s": -0.68, "quadrupole_splitting_mm_per_s": 0}, "Ir2": {"isomer_shift_mm_per_s": 0.31, "quadrupole_splitting_mm_per_s": -0.76, "Vzz_1e21_V_per_m2": -4.94, "asymmetry": 0, "Vzz_axis": "along ⟨100⟩"}}, "mean_isomer_shift_mm_per_s": 0.17}, "structure": {"cell": {"a": 8.366}, "sites": [["Y", "8c", 0.25, 0.25, 0.25], ["Ir", "2a", 0, 0, 0], ["Ir", "12d", 0.25, 0, 0.5], ["Ga", "12e", 0.3151, 0, 0]], "relaxed_in": "r²SCAN", "starting_structure": "a calculated one from the Alexandria database"}, "ground_state": {"method": "r²SCAN", "program": "dft", "energy_above_hull_meV_per_atom": 8, "magnetic_order": "none"}, "notes_on_the_results": {"notes": ["The parameters are for atoms at rest. Velocities are for the γ ray of 73 keV. The splitting has the sign of eQVzz, for the ground level's tabulated quadrupole moment Q of +751 mb (Stone, IAEA, INDC(NDS)-0833, 2021). A site's number counts its element's sites in the structure's order.", "By Löwdin's projections in the DFT code, Ir1's d orbitals hold 8.09 electrons; Ir2's d orbitals hold 8.06 electrons, and dxy + dx²−y² − (dxz + dyz)/2 − dz² is +0.22, with z along the axis of Vzz. These counts move charge from anions to cations, so they compare only between sites with like neighbours, and to about 0.03 electron. A positive imbalance makes Vzz more positive, but uneven p orbitals, which aren't counted, often outweigh it.", "The isomer shift is against Ir metal, from the density at the nucleus by a straight line that is fitted to the measured shifts of 7 sites. So few sites make the known error itself unsure, and five of them are complex ions, which we calculated in salts of our own choice."]}, "run_times": {"this_property": ["r²SCAN single point with electric field gradients (17 atoms, 9×9×9 k-mesh): 74 s on 4 vCPUs (Intel Xeon).", "r²SCAN single point with electric field gradients on a coarser k-mesh as a check (17 atoms, 7×7×7 k-mesh): 19 s on 4 vCPUs (Intel Xeon).", "r²SCAN single point (17 atoms, 7×7×7 k-mesh): 27 s on 4 vCPUs (AMD EPYC).", "Together these used 8.0 vCPU-minutes."]}}